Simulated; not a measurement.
{"formula": "Pd2PtBi", "space_group": "Pmma", "property": "plasma frequency and Fermi velocity", "method": {"name": "r²SCAN", "program": "The DFT code and BoltzTraP2 26.3.1", "known_error": "In our tests on 28 metals, its plasma frequencies missed the measured ones by 13% in the median and were mostly too high, most of all in the magnets Fe and FeSn, at 1.7 and 2.6 times the measured."}, "notes": ["BoltzTraP2 interpolated the bands from 336 irreducible k-points. The sums over the Fermi surface are at 300 K, without spin–orbit coupling. The plasma frequency is Drude's, unscreened. All electrons are taken to have one mean free path λ, which isn't calculated. Correlations that make electrons heavier are left out."], "structure": {"cell": {"a": 9.406, "b": 5.779, "c": 5.14}, "sites": [["Pd", "2a", 0, 0, 0], ["Pd", "2f", 0.25, 0.5, 0.3475], ["Pd", "4h", 0, 0.2501, 0.5], ["Pt", "4k", 0.25, 0.2472, 0.8286], ["Bi", "2b", 0, 0.5, 0], ["Bi", "2e", 0.25, 0, 0.3453]], "relaxed_in": "r²SCAN", "starting_structure": "a calculated one, made by putting other elements into a structure from the Materials Project or the Crystallography Open Database and relaxing it with the learned potential PET-OMat"}, "values": {"plasma_frequency_eV": 2.82, "rms_fermi_velocity_1e5_m_per_s": 3.7, "resistivity_times_mean_free_path_1e-16_ohm_m2": 25.2, "lowest_plasma_frequency_eV": 2.53, "highest_plasma_frequency_eV": 3.09, "resistivity_times_mean_free_path_along_best_axis_1e-16_ohm_m2": 22.5, "resistivity_times_mean_free_path_along_worst_axis_1e-16_ohm_m2": 31.3}, "ground_state": {"method": "r²SCAN", "program": "dft", "energy_above_hull_meV_per_atom": 36, "magnetic_order": "none"}, "notes_on_the_results": {"notes": ["The plasma frequency is 3.09 eV along c, 2.82 along a and 2.53 along b, with a root mean square of 2.82. On their own k-mesh, these sums have 0.39 states per eV and atom at the Fermi level.", "The resistivity times λ is 22.5 × 10⁻¹⁶ Ω m² along c, 23.5 along a and 31.3 along b, with a harmonic mean of 25.2."]}, "run_times": {"this_property": ["r²SCAN single point with band energies, 5 runs (16 atoms, 150 k-points): from 24 s (bands at 60 k-points) to 78 s (bands at 320 k-points) on 16 vCPUs, summing to 4.4 min.", "BoltzTraP2, band interpolation and Boltzmann transport, 3 runs (16 atoms, 10 bands): from 5 s (60 irreducible k-points) to 6 s (135 irreducible k-points) on 4 vCPUs (AMD EPYC), summing to 16 s.", "Together these used 72 vCPU-minutes."]}}